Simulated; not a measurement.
{"formula": "Y6MgIn5", "space_group": "Cmmm", "property": "surface energy and work function", "of": {"face": "(0 1 0)", "termination": "Y2In, with In at 0.15 Å beneath it as cut"}, "method": {"name": "r²SCAN on a slab", "program": "dft", "known_error": "In our r²SCAN tests, work functions were 0.2 eV too low on average and up to 0.7 (37 faces of 16 crystals), and five elements' mean surface energies within 21% of measurement; compounds' are untested."}, "notes": ["The surface stress is rough: in our test on one face of a metal, it went from 0.8 to 1.9 N/m with the mesh and the thickness.", "The cut breaks 20.1 Y–In (3.24 to 3.32 Å) and 10.0 Y–Y (3.70 Å) bonds per nm², for the two new faces together.", "The slab is bare and stoichiometric. A learned potential (PET-OMat) chose its cut and starting positions, from which r²SCAN relaxed it. A reconstruction may have been missed, and no other thickness was tried."], "values": {"surface_energy_J_per_m2": 0.95, "work_function_eV": 3.62, "tensile_surface_stress_averaged_over_directions_N_per_m": 1.2, "outer_atoms_move_out_from_slab_middle_A": {"In": 0.14, "Y": 0.05}}, "structure": {"cell": {"a": 5.293, "b": 15.945, "c": 7.53}, "sites": [["Y", "4k", 0, 0, 0.2555], ["Y", "8n", 0, 0.331, 0.2484], ["Mg", "2b", 0.5, 0, 0], ["In", "2c", 0.5, 0, 0.5], ["In", "4i", 0, 0.1589, 0], ["In", "4j", 0, 0.1663, 0.5]], "relaxed_in": "r²SCAN", "starting_structure": "a calculated one from the Alexandria database", "slab": {"atoms": 24, "thickness_A": 15.9, "surface_cell": {"a": 5.29, "b": 7.53, "gamma": 90.0}}}, "ground_state": {"method": "r²SCAN", "program": "dft", "energy_above_hull_meV_per_atom": 31, "magnetic_order": "none"}, "run_times": {"this_property": ["The learned potential PET-OMat, first guess at the structure, which DFT may not use (12 atoms): 7 s on 4 vCPUs (Intel Xeon).", "The learned potential PET-OMat, screening and relaxations of candidate slabs, 3 runs (at most 112 atoms): from 31 s (1 face) to 3.4 min (14 faces) on 16 vCPUs, summing to 4.7 min.", "r²SCAN relaxation in a fixed cell, 4 runs (cell with vacuum): from 49 s (24 atoms, 35 k-points, 6 steps) to 2.5 min (48 atoms, 21 k-points, 4 steps) on 16 vCPUs (Intel Xeon), summing to 6.0 min.", "r²SCAN single point, 8 runs: from 25 s (12 atoms, 1,089 k-points) to 2.8 min (12 atoms, 800 k-points) on 16 vCPUs (Intel Xeon), summing to 10 min.", "Together these used 5.6 vCPU-hours.", "These runs were for 4 cuts of its faces together."]}}